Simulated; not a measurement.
{"formula": "ScZr2Cu", "space_group": "Immm", "property": "relaxed structure and formation energy", "method": {"name": "r²SCAN", "program": "dft", "known_error": "On alloys and other crystals with few anions or none in our tests, it missed measured formation enthalpies by 0.05 eV per atom and volumes by 1.5% on average. Its competing phases and elements may have used any of our builds. Put on one zero, their energies agreed within 0.13 meV per atom in nine of ten, but about one magnetic run in fifty ended in another state."}, "notes": ["A learned potential took the relaxation's first steps, and DFT finished it. No distortion of lower symmetry was looked for, except any that an order of spins or orbitals brings, so the crystal may be unstable against one.", "The hull is built from a list of measured and predicted phases of these elements, in the same method. Most of those were relaxed by a learned potential and then loosely by DFT, which in a few left the potential's cell as it was.", "In our tests the cohesive energies of 22 transition metals missed by 0.4 eV per atom on average, and a compound carries its elements' errors in proportion.", "The states at the Fermi level are averaged over about 0.1 eV.", "The formation energy is relative to hcp Sc (ferromagnetic in r²SCAN, unlike the real metal; the moments lower that metal by about 40 meV per Sc atom), ω-Zr (lower in r²SCAN than its usual form) and fcc Cu."], "structure": {"cell": {"a": 3.285, "b": 4.797, "c": 10.413}, "sites": [["Sc", "2a", 0, 0, 0], ["Zr", "4j", 0.5, 0, 0.2877], ["Cu", "2c", 0.5, 0.5, 0]], "relaxed_in": "r²SCAN", "before_relaxation": {"source": "a calculated one from the Alexandria database", "space_group": "Immm", "cell": {"a": 3.29, "b": 4.826, "c": 10.468}, "sites": [["Sc", "2a", 0, 0, 0], ["Zr", "4j", 0.5, 0, 0.2858], ["Cu", "2c", 0.5, 0.5, 0]]}}, "values": {"formation_energy_eV_per_atom": -0.051, "energy_above_hull_meV_per_atom": 85, "cohesive_energy_eV_per_atom": 4.88, "band_gap_eV": 0.0, "states_at_fermi_level_per_eV_per_atom": 0.89, "unenhanced_sommerfeld_coefficient_mJ_per_K2_per_mol_of_atoms": 2.09, "density_g_per_cm3": 5.89, "volume_Å3_per_atom": 20.51, "magnetic_order": "none", "dimensions_of_bonding": 3, "is_polar": false, "nearest_neighbours_Å": {"Zr–Cu": 2.75, "Sc–Cu": 2.91}, "neighbours": {"Sc": "4 Cu at 2.91 Å, 8 Zr (4 at 3.26 and 4 at 3.42 Å) and 2 Sc at 3.28 Å", "Zr": "2 Cu at 2.75 Å, 6 Zr (4 at 3.01 and 2 at 3.28 Å) and 4 Sc (2 at 3.26 and 2 at 3.42 Å)", "Cu": "4 Zr at 2.75 Å and 4 Sc at 2.91 Å"}, "shortest_distances_of_other_pairs_Å": {"Cu–Cu": 3.28}, "lowest_mixture_of_other_formulas": [{"formula": "ScZr8", "space_group": "P6/mmm", "share_of_atoms": 0.45, "formation_energy_eV_per_atom": -0.02, "structure_is_by_analogy": true}, {"formula": "ScCu", "space_group": "Pm-3m", "share_of_atoms": 0.4, "formation_energy_eV_per_atom": -0.27, "structure_is_from": "the Materials Project"}, {"formula": "Zr2Cu", "space_group": "I4/mmm", "share_of_atoms": 0.15, "formation_energy_eV_per_atom": -0.128, "structure_is_from": "the Materials Project"}], "energy_above_that_mixture_meV_per_atom": 85}, "notes_on_the_results": {"notes": ["Another structure of this formula, one from Alexandria in space group I4/mmm, lies 35 meV per atom below the crystal. That structure has a formation energy of −0.086 eV per atom and 20.2 Å³ per atom, and is listed with 8 atoms in its primitive cell. On its own mesh of k-points, that structure's gap is zero in r²SCAN.", "No lower state came from starting with parallel or opposed spins."]}, "run_times": {"relaxation_and_ground_state": ["The learned potential PET-MAD, first guess at the structure, which DFT may not use (4 atoms): 11 s on 4 vCPUs (Intel Xeon).", "r²SCAN single point, 14 runs: from 8 s (4 atoms, 432 k-points, light settings) to 43 s (8 atoms, 216 k-points, spin-polarised, light settings) on 4 vCPUs (Intel Xeon), summing to 4.5 min.", "r²SCAN single point, 2 runs (8 atoms, 240 k-points, spin-polarised, light settings): 13 to 16 s each on 16 vCPUs (Intel Xeon).", "r²SCAN relaxation (4 atoms, 480 k-points, 6 steps): 18 s on 4 vCPUs (Intel Xeon).", "r²SCAN relaxation (4 atoms, 2,560 k-points, 6 steps): 24 s on 16 vCPUs (Intel Xeon).", "r²SCAN single point with band energies (4 atoms, 540 k-points, bands at 408 k-points): 24 s on 4 vCPUs (Intel Xeon).", "Together these used 35 vCPU-minutes."]}}